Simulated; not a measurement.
{"formula": "Hf2ZrIr2In3", "space_group": "Amm2", "property": "Mössbauer parameters", "of": {"nucleus": "193Ir"}, "method": {"name": "r²SCAN", "program": "dft", "known_error": "These runs use's own PAW data, which differ from the ground state's."}, "notes": ["Spin–orbit coupling is left out, which can move the gradients at and beside Hf, Ir and In. In our tests it moved some heavy elements' by next to nothing, and Bi's in Bi₂Se₃ by over half."], "structure": {"cell": {"a": 3.265, "b": 12.998, "c": 7.489}, "sites": [["Hf", "4d", 0, 0.2113, 0], ["Zr", "2a", 0, 0, 0.3676], ["Ir", "4e", 0.5, 0.168, 0.2882], ["In", "2b", 0.5, 0, 0.0205], ["In", "4e", 0.5, 0.1155, 0.674]], "relaxed_in": "r²SCAN", "starting_structure": "a calculated one from the Open Quantum Materials Database"}, "values": {"sites": {"Ir": {"isomer_shift_mm_per_s": 1.58, "quadrupole_splitting_mm_per_s": 3.63, "Vzz_1e21_V_per_m2": 23.5, "asymmetry": 0.06, "Vzz_axis": "along a"}}}, "ground_state": {"method": "r²SCAN", "program": "dft", "energy_above_hull_meV_per_atom": 0, "magnetic_order": "none"}, "notes_on_the_results": {"notes": ["The parameters are for atoms at rest. Velocities are for the γ ray of 73 keV. The splitting has the sign of eQVzz, for the ground level's tabulated quadrupole moment Q of +751 mb (Stone, IAEA, INDC(NDS)-0833, 2021).", "By Löwdin's projections in the DFT code, Ir's d orbitals hold 8.00 electrons, and dxy + dx²−y² − (dxz + dyz)/2 − dz² is +0.06, with z along the axis of Vzz. These counts move charge from anions to cations, so they compare only between sites with like neighbours, and to about 0.03 electron. A positive imbalance makes Vzz more positive, but uneven p orbitals, which aren't counted, often outweigh it.", "The isomer shift is against Ir metal, from the density at the nucleus by a straight line that is fitted to the measured shifts of 7 sites. So few sites make the known error itself unsure, and five of them are complex ions, which we calculated in salts of our own choice."]}, "run_times": {"this_property": ["r²SCAN single point with electric field gradients (8 atoms, 2,496 k-points): 4.4 min on 4 vCPUs (Intel Xeon).", "r²SCAN single point with electric field gradients on a coarser k-mesh as a check (8 atoms, 1,200 k-points): 1.9 min on 4 vCPUs (Intel Xeon).", "r²SCAN single point (8 atoms, 600 k-points): 60 s on 4 vCPUs (AMD EPYC).", "Together these used 29 vCPU-minutes."]}}